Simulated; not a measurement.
{"fragment": "CO2", "formula": "CO2", "face": "MnP-type RhSi(011)", "about": "Part of a network of reactions for the thermal atomic layer deposition of RhSi on itself. The slab was cut from the crystal at rev-vdW-DF2's lattice (a = 5.570, b = 3.107, c = 6.393 Å), and is 7.0 Å thick, with its lowest 50% of atoms held and Si outermost. In rev-vdW-DF2 it had the lowest surface energy of 38 endings of 9 low-index faces that aren't polar, each in its smallest cell, at chemical potentials midway between those of the film's equilibria with its two neighbouring solids. In rev-vdW-DF2's tests of this slab with Cl, CO and an adatom, a finer k-mesh than the energies' moved an energy of adsorption by up to 0.02 eV (1.2%), and more held layers by 0.05 eV (3.8%), where the percentages are of those energies' mean size. The film is taken to be this form of the crystal, though it may grow in another, or be amorphous.", "method": "Plane-wave PAW DFT. rev-vdW-DF2 made the structures and vibrations, from starts that learned potentials proposed, and r²SCAN+rVV10, optB88-vdW and RPBE are single points on those structures. optB88-vdW is close kin to rev-vdW-DF2, so their agreement shows little, and RPBE has no dispersion, so it binds large fragments too weakly. A star marks what is adsorbed. Each fragment is alone in its cell on a clean face, where a film that grows is crowded and rough. Energies are electronic, with no zero-point energy unless they say so. The slab is Rh48Si48, with its lowest 48 atoms held, in a cell of 1.58 nm² by 22.5 Å, with a dipole correction. Its k-mesh is 2×2 shifted for structures and 2×2 shifted for energies, which are extrapolated from a Gaussian smearing of 0.2 eV. Each energy had a search for lower electronic states. rev-vdW-DF2's also tested for a magnet, and the other methods have spin only where it found one. Free molecules and solids were relaxed in rev-vdW-DF2 too, in cells and meshes of their own, and each method has one cutoff for them and the slab. Atoms count as bonded within 1.22 times the sum of their covalent radii plus 0.1 Å, and hollows of different stacking aren't told apart. Wavenumbers are with the slab held still, so by the reduced mass the stretch of a bond to one of its atoms is too low, by up to about half where that atom is much the lighter.", "search": "The learned potential PET-MAD relaxed 112 starts, which were made by docking it at random sites. It then tried 64 changes to the lowest. Another learned potential relaxed 144 more starts. DFT relaxed 4 of the proposed structures.", "known_errors": ["Against 9 binding energies of H, O and small molecules on Ru, Rh and Ir, derived from measurements, the mean absolute error was 0.33 eV (29% of the mean size) in rev-vdW-DF2, 0.49 (43%) in r²SCAN+rVV10, 0.33 (29%) in optB88-vdW and 0.29 (25%) in RPBE. In rev-vdW-DF2, all of them were too strong. RPBE's error is mostly that of NH₃ and two alkanes, which it binds too weakly or not at all. In rev-vdW-DF2, 7 differences between them of over 0.2 eV (0.61 on average) were 25% off, and 100% had the right sign. So rev-vdW-DF2 missed our pass mark (0.2 eV and 25%, with differences under 50% off and 85% right in sign). Trends between faces are barely tested. No measured case had a halogen, a precursor or a large ligand, or was on Mo or a compound.", "A random 75 early fragments were searched again, about three times as hard and from another seed. In rev-vdW-DF2 that found a state over 0.1 eV lower (3% of a mean formation energy) in 6 of them, by at most 0.8 eV. The larger ones among them had had about 50 to 65 starts on PET-MAD, where later ones have 112."], "adsorption_energy_eV": {"reaction": "CO2(g) → CO2*", "rev-vdW-DF2": -0.76, "r²SCAN+rVV10": -0.91, "optB88-vdW": -0.77, "RPBE": -0.08, "range": "0.83 eV, 132% of their mean size (0.15 eV without RPBE)", "signs": "agree"}, "formation_energy_eV": {"reaction": "2 H2O(g) + CH4(g) → CO2* + 4 H2(g)", "rev-vdW-DF2": 1.22, "r²SCAN+rVV10": 1.41, "optB88-vdW": 1.1, "RPBE": 1.94, "range": "0.84 eV, 59% of their mean size (0.31 eV without RPBE)", "signs": "agree"}, "desorption": {"about": "Whole, by detailed balance with an ideal gas, assuming that every collision sticks with no barrier, on 15 sites a nm². It may react sooner. The adsorbate's atoms vibrate harmonically on a rigid slab, with imaginary modes and those under 50 cm⁻¹ raised to that, which understates the entropy of what is loosely bound.", "°C": [200, 300, 400], "rev-vdW-DF2_zero_point_change_on_adsorbing_eV": 0.01, "free_energy_of_adsorption_at_10_Pa_eV": {"rev-vdW-DF2": [0.4, 0.64, 0.88], "r²SCAN+rVV10": [0.25, 0.49, 0.73], "optB88-vdW": [0.39, 0.63, 0.87]}, "log10_rate_constant_per_s": {"rev-vdW-DF2": [8.4, 9.7, 10.6], "r²SCAN+rVV10": [6.8, 8.4, 9.5], "optB88-vdW": [8.3, 9.6, 10.5], "range": [1.6, 1.3, 1.1]}, "unbound_at_this_structure_or_too_weakly_bound_for_a_rate_in": ["RPBE"]}, "in_rev-vdW-DF2": {"bonded": "O to 1 Si; C to 1 Rh and 1 Si", "bonds_to_the_slab_Å": {"O1–Si(s)": [1.74], "C2–Rh(s)": [2.1], "C2–Si(s)": [2.41]}, "own_bonds_Å": {"O1–C2": 1.36, "C2–O3": 1.2}, "bader_charge_e": -0.98, "bader_charges_e": {"O1": -1.27, "C2": 1.4, "O3": -1.1}, "work_function_eV": {"clean": 4.84, "with_it": 5.27}, "d_band_centre_of_the_bonded_atoms_when_clean_eV": -2.05, "largest_move_of_a_slab_atom_Å": 0.18, "wavenumbers_cm-1": "70 167 181 292 433 531 762 924 1704", "poses_and_their_eV_above_it_on_the_structures_mesh": [["O to 1 Si; C to 1 Rh and 1 Si", 0.0], ["C to 1 Rh and 1 Si; O to 1 Si", 0.05], ["O to 1 Si (×2); C to 1 Rh and 2 Si", 0.23], ["O to 1 Si (×2); C to 1 Rh and 2 Si", 0.39]], "structure_Å": "O1 0.00 0.00 1.70; C2 0.04 1.32 1.36; O3 -0.12 2.21 2.15; Si(s) 0.25 -0.76 0.17; Rh(s) 0.50 1.53 -0.68"}, "run_times": ["a search for a fragment's poses with the learned potential PET-MAD (99 atoms): 639 s on 16 vCPUs (AMD EPYC).", "relaxations with a learned potential, and not DFT (99 atoms): 11 s on one shared H100.", "rev-vdW-DF2 relaxation of a slab, 5 runs (96 to 99 atoms): 34 to 120 s each on 16 vCPUs (AMD EPYC, Intel Xeon).", "rev-vdW-DF2 single point on a slab, with a search for lower electronic states, 3 runs (96 to 99 atoms): 20 to 930 s each on 16 vCPUs (AMD EPYC, Intel Xeon).", "r²SCAN+rVV10 single point on a slab, with a search for lower electronic states, 2 runs (96 to 99 atoms): 98 to 138 s each on 16 vCPUs (AMD EPYC).", "optB88-vdW single point on a slab, with a search for lower electronic states, 2 runs (96 to 99 atoms): 34 s each on 16 vCPUs (AMD EPYC).", "RPBE single point on a slab, with a search for lower electronic states, 2 runs (96 to 99 atoms): 19 to 66 s each on 16 vCPUs (AMD EPYC).", "rev-vdW-DF2 force constants of an adsorbate by finite differences in the DFT code (99 atoms): 464 s on 16 vCPUs (Intel Xeon)."]}